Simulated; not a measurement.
{"formula": "La2Sb0.5Bi0.5", "space_group": "I4/mmm", "property": "random alloy", "of": {"alloy": "La2Sb1-xBix", "x": 0.5}, "method": {"name": "r²SCAN+rVV10 on a special quasirandom cell of 60 atoms, at 0 K and without the entropy of mixing", "program": "The DFT code, and icet 4.0 for the arrangement", "known_error": "We have no test on such alloys, and in our tests on eight alloys of two metals, the mixing energy missed the measured or fitted one by 17 meV per atom on average, and by 48 in Cu–Au."}, "notes": ["The distances are means over each shared site's 9 nearest atoms.", "The formation energy is relative to double hcp La, rhombohedral Bi and rhombohedral Sb."], "caution": "Some of these results are doubtful; see the notes after them.", "values": {"mixing_energy_meV_per_atom": -0.2, "interaction_parameter_eV_per_shared_site": -0.002, "formation_energy_eV_per_atom": -1.012, "net_spin_moment_μB_per_atom": 0.23, "mean_sizes_of_spin_moments_in_atomic_spheres_μB": {"La": 0.17}, "density_g_per_cm3": 7.38, "volume_Å3_per_atom": 33.23, "volume_above_vegards_law_percent": 0.2, "mean_nearest_neighbour_distances_Å": {"La–Sb": 3.39, "La–Bi": 3.42}}, "structure": {"cell": {"a": 4.64, "c": 18.523}, "sites": [["La", "4c", 0, 0.5, 0], ["La", "4e", 0, 0, 0.1813], [{"Sb": 0.5, "Bi": 0.5}, "4e", 0, 0, 0.3637]], "relaxed_in": "r²SCAN+rVV10", "starting_structure": "one between the relaxed La2Sb and La2Bi, both begun in the structure of La2Sb, which is a measured one from the Crystallography Open Database"}, "ground_state": {"method": "r²SCAN+rVV10", "program": "dft", "energy_above_hull_meV_per_atom": 0}, "notes_on_the_results": {"notes": ["Those differ slightly, which adds to the error of any difference between the runs, and can by itself fail a check.", "The mixing energy takes the end members on the cell's own k-points, and would be 0.5 meV per atom with them on their usual meshes. In our tests on small cells of metals, the k-points left errors of up to 4 meV per atom in the mixing energy.", "The cell's spins were started in the ferromagnetic order that was found for La2Bi, but any on Sb as they lie in La2Sb. No other start was tried, so a lower state may exist, and a real alloy's spins may be disordered. The mixing energy is taken from each end member's own lowest state, which for La2Sb is ferromagnetic.", "Of its spins, 1 of the 19 on La ended against the net moment, and 1 of the 19 on La had turned over.", "The structure is the supercell's average, in La2Sb's symmetry, and the atoms lie up to 0.06 Å from its sites. A learned potential took the relaxation's first steps, and DFT finished it."]}, "run_times": {"this_property": ["r²SCAN+rVV10 single point, 6 runs (6 atoms): from 4 s (243 k-points, light settings) to 32 s (432 k-points, spin-polarised, light settings) on 4 vCPUs (AMD EPYC), summing to 98 s.", "r²SCAN+rVV10 single point, 9 runs (spin-polarised): from 7 s (12 atoms, 144 k-points, light settings) to 29 s (24 atoms, 108 k-points, light settings) on 16 vCPUs (AMD EPYC), summing to 2.4 min.", "r²SCAN+rVV10 relaxation (6 atoms, 243 k-points, spin-polarised, 5 steps): 10 s on 16 vCPUs (AMD EPYC).", "r²SCAN+rVV10 single point with band energies (6 atoms, 512 k-points, bands at 127 k-points, spin-polarised): 22 s on 16 vCPUs (AMD EPYC).", "r²SCAN+rVV10 single point with density of states (6 atoms, 147 k-points, 1,176-point k-mesh for the density of states, spin-polarised): 14 s on 16 vCPUs (AMD EPYC).", "r²SCAN+rVV10+SOC single point with density of states (6 atoms, 147 k-points, 1,176-point k-mesh for the density of states): 79 s on 16 vCPUs (AMD EPYC).", "The learned potential PET-MAD, first guess at the structure, which DFT may not use (6 atoms): 11 s on 4 vCPUs (Intel Xeon).", "r²SCAN+rVV10 single point, 6 runs (6 atoms): from 10 s (243 k-points, light settings) to 53 s (243 k-points, spin-polarised, light settings) on 4 vCPUs, summing to 2.8 min.", "r²SCAN+rVV10 single point, 11 runs (spin-polarised): from 9 s (12 atoms, 144 k-points, light settings) to 80 s (6 atoms, 600 k-points) on 16 vCPUs, summing to 5.3 min.", "r²SCAN+rVV10 single point (60 atoms, 60 k-points, spin-polarised): 18 min on 32 vCPUs (AMD EPYC).", "r²SCAN+rVV10 relaxation, 2 runs (6 atoms, spin-polarised): 17 s (243 k-points, 5 steps) and 20 s (512 k-points, 4 steps) on 16 vCPUs (AMD EPYC).", "r²SCAN+rVV10 single point with band energies (6 atoms, 512 k-points, bands at 127 k-points, spin-polarised): 18 s on 16 vCPUs (AMD EPYC).", "The learned potential PET-OMat, relaxations of the shaken end members, with the choice of their supercell (60 atoms): 19 s on 4 vCPUs (AMD EPYC).", "icet and the learned potential PET-OMat, search for a special quasirandom structure, and its relaxation to start DFT from (60 atoms): 18 s on 4 vCPUs (AMD EPYC).", "r²SCAN+rVV10 relaxation, with its SCF unconverged (60 atoms, 24 k-points, spin-polarised): 2.0 h on 16 vCPUs (AMD EPYC).", "r²SCAN+rVV10 relaxation (60 atoms, 24 k-points, spin-polarised, 5 steps): 7.9 h on 32 vCPUs (Intel Xeon).", "Together these used 296 vCPU-hours.", "Of these, the runs added for a random alloy's supercell (methods run: r²SCAN+rVV10, a learned potential) used 296 vCPU-hours.", "A calculation may also rest on runs that weren't added for it.", "Its runs, timed or not, include those on its pure end members."]}}